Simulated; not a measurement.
{"formula": "ScPt3In2", "space_group": "Cmmm", "property": "Bader charges", "method": {"name": "r²SCAN, with Bader's analysis of the density", "program": "our DFT code", "known_error": "In our tests on over 100 crystals, our DFT code's and VASP's mean charges of an element differed by 0.01 e in the median, and by about 0.3 e at most, in perchlorates, where our DFT code's match a calculation with all the electrons."}, "notes": ["Sites are numbered by element in the order of the structure's list, and are given only where an element's atoms differ by 0.05 e or more.", "A Bader charge is not an oxidation state: in a salt it's usually smaller, and in an alloy it also counts how the atoms share the space.", "Our own script averages the atoms' charges, and gives any maximum of the density on a bond between two like atoms of a non-metal or metalloid to those atoms.", "Electrons between the atoms, as in an electride, count as an atom's unless the density has a maximum there.", "The values leave out spin–orbit coupling."], "structure": {"cell": {"a": 4.864, "b": 14.685, "c": 5.929}, "sites": [["Sc", "4i", 0, 0.164, 0], ["Pt", "4k", 0, 0, 0.2537], ["Pt", "8n", 0, 0.3269, 0.2464], ["In", "2b", 0.5, 0, 0], ["In", "2c", 0.5, 0, 0.5], ["In", "4j", 0, 0.1661, 0.5]], "relaxed_in": "r²SCAN", "starting_structure": "a calculated one from the Alexandria database"}, "values": {"mean_charges_e": {"Sc": 1.69, "Pt": -1.08, "In": 0.77}, "charges_of_unlike_sites_e": {"In1": 0.79, "In2": 0.84, "In3": 0.73}, "mean_basin_volumes_Å3": {"Sc": 9.8, "Pt": 21.8, "In": 15.3}}, "ground_state": {"method": "r²SCAN", "program": "our DFT code", "energy_above_hull_meV_per_atom": 83, "magnetic_order": "none"}, "run_times": {"this_property": ["Our DFT code, r²SCAN single point with Bader charges (12 atoms, 420 k-points): 29 s on 4 vCPUs (AMD EPYC)."]}}